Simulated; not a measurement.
{"material": "amorphous SiO₂/largely crystalline HfO₂ with an oxide layer of 75% Sr and 25% Ba", "family": "dipole layers between amorphous silica and largely crystalline hafnia", "design": {"dopant": "Ba", "codopant": "Sr", "share": 75}, "added_cations_1e14_per_cm2": {"Ba": 1.81, "Sr": 5.44}, "method": "Learned potentials made this structure. NEP89 quenched the two films, and PET-MAD relaxed them, and then, with every mass set to 25 u, melted the middle of the stack at 5000 K, held it at 3200 K for 4.5 ps, cooled it to 1400 K in 9 ps and then to 100 K, and relaxed it. r²SCAN at 500 eV (PAW, Γ point, dipole correction) then relaxed it for up to 12 steps, towards 0.12 eV/Å. Atoms tagged 0 stayed where the potentials put them, and those tagged 2 moved as one body. The undoped stacks' and crystalline oxides' values were calculated beforehand in the DFT code, with the same PAW files. A threshold shift is the vacuum step of a blank, which is the same stack with a layer of HfO₂, less this stack's.", "check_against_measurements": "This method missed its check: for six elements, differences between mean shifts were 0.32 V off, where 0.25 was allowed and predicting no change gives 0.44. That supports a large change's direction, and not its size. The other quantities are unchecked. No measured shift was compared for Ba. Measured with Sr alone, in other stacks: the most negative of five caps of unknown dose (Kirsch et al., Applied Physics Letters, 2008), whose shifts were 0.25 to 0.6 V in size (Sivasubramani et al., VLSI Symposium 2007).", "limits": "There is no silicon channel, gate metal or fixed charge, and the layer was put at the interface by hand. The potentials have no explicit long-range electrostatics. PET-MAD's energies favour large dipoles more than r²SCAN's do, so it probably exaggerates differences between layers. The slab's free faces can set its gap. The melt's height is fixed by an assumed volume for each oxide, which the added thickness mostly repeats.", "note": "This is one small glass. Its step scatters from glass to glass by 0.6 to 1.2 V, depending on the layer, so only the mean of many is a prediction. A state's shares are as the DFT code divides it among the atoms, and another division would give other shares.", "zero_of_the_shifts": "The blank only adds HfO₂ to HfO₂, which should shift nothing, yet its vacuum step lies 0.26 ± 0.05 V from that of the stack with no layer, for an unknown cause. So the zero of these shifts is unsure by about that much, and those from the blank were mostly more negative than the measured ones.", "threshold_shift_of_all_cells_V": {"mean": -1.08, "standard_error": 0.088, "cells": 127, "mean_from_the_stack_with_no_layer": -0.823}, "r2SCAN": {"vacuum_step_hafnia_less_silica_eV": -0.971, "slab_gap_eV": 3.967, "highest_filled_state_shares": {"O": 0.9, "Si": 0.04, "Hf": 0.0, "Sr": 0.0, "Ba": 0.06}, "lowest_empty_state_shares": {"O": 0.44, "Si": 0.01, "Hf": 0.51, "Sr": 0.04, "Ba": 0.0}, "threshold_shift_V": -0.174, "largest_force_left_eV_per_angstrom": 0.115, "dopants": {"Ba": {"effective_coordination_number": 6.59, "oxygen_bond_angstrom": 2.701, "share_of_its_oxygens_on_Si": 0.81, "share_of_its_oxygens_on_Hf": 0.31}, "Sr": {"effective_coordination_number": 5.33, "oxygen_bond_angstrom": 2.586, "share_of_its_oxygens_on_Si": 0.5, "share_of_its_oxygens_on_Hf": 0.66}}, "Si_O_Si_bridges": 41, "oxygens_on_one_Si": 14, "O_O_bonds": 0}, "structure_from_the_learned_potentials": {"cell_angstrom": [10.5, 10.5, 29.0], "elements": "O O O O O O O O O Si O O Si Si O Si Si Si O O O O O O O Si O O O O O Si O O O O O O O O O O Si Si Si O Si O O O Si O O O Si Si O O Si Si Si O Si O Si Si O O Si O Si Si O Hf O O Hf Hf Hf O O Hf Hf O O O O Hf O O O O Hf Hf Hf Hf Hf O O O O Hf Hf O O O Hf O Hf O O O Hf Hf O O Hf O O Hf O Hf O O O Hf Hf O O O O O O Hf O O O O O O O O O O O Sr Sr O Sr O O Sr O O Sr Ba Sr Ba O O", "tags": "0110111011010100010100100010011100100001110011011111110100010000010011112111221212211112112211111122211222221222112122222212122111112212221211111111111111111111", "positions_angstrom": [[2.528, 2.356, 7.701], [2.41, 7.636, 11.01], [9.822, 0.536, 10.464], [9.384, 2.866, 5.428], [9.377, 3.186, 11.016], [1.182, 2.293, 10.07], [1.003, 7.126, 14.042], [5.701, 1.542, 8.086], [3.996, 0.77, 16.166], [1.749, 8.294, 9.737], [9.777, 0.232, 5.698], [9.508, 5.426, 9.81], [1.121, 2.605, 8.475], [6.29, 1.247, 12.219], [4.651, 5.591, 5.158], [5.046, 5.304, 8.312], [5.757, 1.38, 6.473], [9.532, 9.634, 9.712], [10.267, 6.33, 7.514], [4.438, 9.448, 14.066], [6.161, 8.542, 7.816], [0.676, 4.146, 8.318], [8.21, 8.75, 12.792], [8.3, 8.687, 6.146], [2.06, 7.514, 8.299], [2.782, 2.344, 6.082], [5.851, 2.77, 16.392], [6.246, 7.569, 5.373], [6.214, 5.723, 7.281], [0.136, 8.509, 10.118], [2.171, 9.905, 9.534], [9.429, 4.825, 11.331], [2.756, 3.814, 5.394], [6.211, 10.37, 5.999], [6.297, 2.119, 10.807], [10.495, 1.789, 7.633], [9.468, 9.701, 8.152], [2.093, 6.323, 5.989], [4.251, 1.66, 5.86], [4.638, 9.408, 9.599], [3.96, 1.488, 10.007], [6.256, 7.835, 10.801], [6.706, 8.83, 6.319], [8.045, 3.649, 6.014], [3.551, 10.404, 10.226], [3.272, 10.225, 11.84], [3.29, 5.213, 5.977], [8.072, 9.259, 10.178], [7.405, 1.555, 13.302], [4.831, 6.652, 9.174], [4.933, 1.662, 17.109], [5.264, 3.922, 9.227], [8.171, 5.34, 12.093], [0.268, 4.956, 12.426], [1.117, 7.121, 7.028], [3.803, 0.227, 13.315], [1.428, 1.684, 5.433], [7.371, 4.934, 5.186], [9.78, 4.975, 8.28], [10.381, 1.923, 11.066], [6.162, 5.963, 5.675], [6.855, 2.518, 6.038], [9.676, 9.382, 6.581], [8.59, 4.231, 7.454], [10.389, 1.69, 6.002], [5.562, 8.112, 9.316], [3.717, 4.89, 7.507], [0.492, 8.458, 6.336], [7.253, 8.94, 11.549], [4.781, 1.51, 12.954], [5.332, 2.293, 9.49], [0.897, 5.51, 13.918], [3.542, 9.128, 23.842], [10.467, 3.878, 17.106], [8.703, 2.965, 16.531], [1.547, 5.223, 17.886], [1.794, 2.728, 23.412], [1.794, 7.977, 23.409], [6.48, 6.941, 16.579], [7.045, 6.688, 23.778], [3.575, 5.412, 20.138], [3.543, 5.313, 22.311], [5.294, 7.976, 23.41], [4.723, 7.107, 15.539], [7.163, 5.264, 15.893], [7.101, 2.6, 19.169], [7.004, 5.433, 20.192], [0.047, 0.063, 22.311], [0.119, 0.149, 20.212], [5.65, 5.62, 17.965], [0.041, 3.878, 23.835], [5.292, 9.443, 22.022], [1.898, 9.568, 19.572], [5.463, 1.448, 19.78], [7.261, 3.966, 17.565], [7.071, 9.307, 18.404], [1.747, 0.59, 16.073], [5.728, 0.468, 17.951], [0.044, 6.689, 23.778], [3.545, 1.438, 23.784], [1.794, 4.192, 22.02], [5.156, 6.835, 19.657], [4.446, 9.079, 16.098], [8.796, 9.447, 22.018], [1.796, 1.466, 21.83], [8.797, 6.718, 21.824], [8.794, 2.726, 23.404], [0.044, 9.13, 23.836], [8.98, 1.321, 19.547], [7.041, 3.876, 23.831], [5.29, 1.464, 21.824], [7.045, 1.437, 23.775], [8.565, 6.476, 19.612], [1.776, 6.364, 19.592], [5.294, 6.715, 21.826], [8.185, 7.594, 17.786], [5.292, 2.727, 23.405], [8.793, 4.195, 22.017], [8.799, 1.467, 21.822], [0.043, 5.312, 22.31], [1.796, 6.714, 21.826], [7.044, 0.06, 22.309], [10.199, 2.695, 18.852], [3.544, 3.879, 23.837], [8.606, 0.09, 18.045], [7.043, 5.312, 22.309], [3.544, 0.061, 22.315], [10.465, 5.684, 20.231], [3.244, 7.924, 19.681], [0.049, 10.247, 15.5], [1.421, 2.597, 16.52], [3.614, 0.318, 20.2], [1.796, 9.441, 22.018], [8.795, 7.979, 23.406], [6.958, 7.95, 19.925], [3.543, 6.687, 23.781], [0.044, 1.437, 23.781], [5.291, 4.193, 22.015], [0.771, 8.013, 18.906], [7.044, 9.128, 23.835], [6.687, 9.081, 16.205], [5.251, 8.181, 17.996], [8.89, 5.059, 18.127], [2.504, 9.029, 16.226], [0.431, 1.678, 12.525], [3.495, 7.275, 13.027], [3.55, 4.782, 16.433], [7.016, 0.172, 20.172], [1.994, 2.42, 19.522], [6.213, 10.191, 11.804], [4.24, 2.46, 18.381], [0.283, 7.905, 16.453], [1.829, 0.303, 18.093], [2.497, 0.806, 14.069], [2.443, 2.882, 12.53], [8.123, 3.888, 14.006], [8.191, 0.492, 15.501], [0.203, 9.42, 12.867], [2.446, 4.923, 13.964], [0.042, 4.934, 15.222]]}, "structure_after_r2SCAN": {"cell_angstrom": [10.5, 10.5, 29.0], "elements": "O O O O O O O O O Si O O Si Si O Si Si Si O O O O O O O Si O O O O O Si O O O O O O O O O O Si Si Si O Si O O O Si O O O Si Si O O Si Si Si O Si O Si Si O O Si O Si Si O Hf O O Hf Hf Hf O O Hf Hf O O O O Hf O O O O Hf Hf Hf Hf Hf O O O O Hf Hf O O O Hf O Hf O O O Hf Hf O O Hf O O Hf O Hf O O O Hf Hf O O O O O O Hf O O O O O O O O O O O Sr Sr O Sr O O Sr O O Sr Ba Sr Ba O O", "tags": "0110111011010100010100100010011100100001110011011111110100010000010011112111221212211112112211111122211222221222112122222212122111112212221211111111111111111111", "positions_angstrom": [[2.528, 2.356, 7.701], [2.439, 7.726, 10.969], [9.716, 0.513, 10.444], [9.384, 2.866, 5.428], [9.29, 3.188, 10.885], [1.122, 2.242, 10.06], [1.152, 6.939, 13.828], [5.701, 1.542, 8.086], [4.015, 0.481, 15.802], [1.759, 8.334, 9.685], [9.777, 0.232, 5.698], [9.467, 5.475, 9.769], [1.121, 2.605, 8.475], [6.228, 1.193, 12.141], [4.651, 5.591, 5.158], [5.046, 5.304, 8.312], [5.757, 1.38, 6.473], [9.51, 9.595, 9.704], [10.267, 6.33, 7.514], [4.381, 9.188, 13.77], [6.161, 8.542, 7.816], [0.676, 4.146, 8.318], [8.134, 8.821, 12.83], [8.3, 8.687, 6.146], [2.06, 7.514, 8.299], [2.782, 2.344, 6.082], [5.862, 2.502, 16.04], [6.246, 7.569, 5.373], [6.214, 5.723, 7.281], [0.159, 8.511, 10.08], [2.143, 9.936, 9.364], [9.408, 4.83, 11.255], [2.756, 3.814, 5.394], [6.211, 10.37, 5.999], [6.228, 2.146, 10.791], [10.495, 1.789, 7.633], [9.468, 9.701, 8.152], [2.093, 6.323, 5.989], [4.251, 1.66, 5.86], [4.608, 9.422, 9.492], [3.912, 1.531, 9.909], [6.174, 7.821, 10.808], [6.706, 8.83, 6.319], [8.045, 3.649, 6.014], [3.515, 10.436, 10.064], [3.205, 10.285, 11.647], [3.29, 5.213, 5.977], [8.1, 9.077, 10.174], [7.389, 1.434, 13.166], [4.793, 6.655, 9.157], [4.98, 1.357, 16.731], [5.275, 3.941, 9.218], [8.208, 5.366, 12.089], [0.313, 4.851, 12.227], [1.117, 7.121, 7.028], [3.775, 0.044, 13.158], [1.428, 1.684, 5.433], [7.371, 4.934, 5.186], [9.78, 4.975, 8.28], [10.272, 1.912, 11.025], [6.162, 5.963, 5.675], [6.855, 2.518, 6.038], [9.676, 9.382, 6.581], [8.59, 4.231, 7.454], [10.389, 1.69, 6.002], [5.533, 8.113, 9.296], [3.717, 4.89, 7.507], [0.492, 8.458, 6.336], [7.222, 8.908, 11.535], [4.747, 1.366, 12.925], [5.307, 2.316, 9.458], [1.013, 5.338, 13.691], [3.605, 8.78, 23.437], [10.521, 3.578, 16.829], [8.77, 2.664, 16.221], [1.625, 4.87, 17.574], [1.856, 2.379, 23.006], [1.856, 7.628, 23.004], [6.511, 6.612, 16.172], [7.108, 6.339, 23.373], [3.64, 5.072, 19.746], [3.605, 4.964, 21.906], [5.356, 7.627, 23.005], [4.734, 6.826, 15.177], [7.214, 4.936, 15.523], [7.178, 2.245, 18.784], [7.073, 5.082, 19.78], [0.11, -0.286, 21.906], [0.138, -0.228, 19.825], [5.696, 5.298, 17.576], [0.104, 3.53, 23.43], [5.355, 9.094, 21.617], [1.954, 9.266, 19.204], [5.53, 1.095, 19.386], [7.299, 3.653, 17.212], [7.14, 8.972, 18.0], [1.741, 0.308, 15.842], [5.771, 0.133, 17.531], [0.107, 6.34, 23.373], [3.607, 1.09, 23.379], [1.857, 3.843, 21.615], [5.204, 6.506, 19.265], [4.462, 8.781, 15.836], [8.858, 9.098, 21.613], [1.858, 1.117, 21.425], [8.859, 6.369, 21.418], [8.856, 2.377, 22.999], [0.107, 8.781, 23.43], [9.035, 0.974, 19.147], [7.103, 3.528, 23.426], [5.353, 1.115, 21.419], [7.107, 1.088, 23.37], [8.621, 6.154, 19.227], [1.835, 6.058, 19.23], [5.356, 6.366, 21.421], [8.237, 7.264, 17.376], [5.354, 2.378, 23.0], [8.855, 3.846, 21.611], [8.862, 1.118, 21.417], [0.106, 4.963, 21.904], [1.859, 6.365, 21.421], [7.106, -0.288, 21.904], [10.28, 2.367, 18.527], [3.606, 3.531, 23.432], [8.661, -0.242, 17.637], [7.105, 4.963, 21.904], [3.606, -0.287, 21.91], [10.527, 5.345, 19.839], [3.309, 7.598, 19.307], [0.087, 9.916, 15.245], [1.48, 2.33, 16.177], [3.701, -0.044, 19.81], [1.859, 9.092, 21.613], [8.857, 7.63, 23.001], [7.022, 7.611, 19.529], [3.606, 6.338, 23.376], [0.106, 1.089, 23.376], [5.354, 3.845, 21.61], [0.828, 7.7, 18.547], [7.107, 8.779, 23.43], [6.706, 8.744, 15.831], [5.294, 7.863, 17.632], [8.945, 4.748, 17.76], [2.536, 8.752, 16.059], [0.282, 1.702, 12.502], [3.721, 6.95, 12.772], [3.578, 4.414, 16.085], [7.076, -0.181, 19.766], [2.089, 2.203, 19.198], [6.18, 10.174, 11.622], [4.298, 2.125, 18.025], [0.275, 7.569, 16.156], [1.869, 0.116, 17.834], [2.405, 0.538, 13.851], [2.441, 2.646, 12.343], [8.45, 3.588, 13.784], [8.205, 0.015, 15.012], [0.416, 9.226, 12.725], [2.541, 4.703, 13.668], [0.178, 4.748, 14.991]]}, "run_times": ["melt and quench of 2 cells with the learned potential PET-MAD, 64 runs (160 atoms): 2,636 to 7,212 s each on 4 vCPUs (AMD EPYC, Intel Xeon).", "r²SCAN relaxation, 127 runs (160 atoms): 93 to 1,221 s each on 16 vCPUs (AMD EPYC, Intel Xeon).", "HSE06 single point, 4 runs (160 atoms): 686 to 1,504 s each on 16 vCPUs (AMD EPYC, Intel Xeon)."]}